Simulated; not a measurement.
{"formula": "Li2BeF4", "space_group": "R-3", "property": "electric field gradients and quadrupole couplings", "method": {"name": "r²SCAN", "program": "dft", "known_error": "In our tests on 74 crystals, 83 quadrupole couplings of various elements lay typically 10% from the measured ones, and within 25% four times in five, though small ones can be far off."}, "notes": ["The gradients are for atoms at rest. Vzz is the tensor's principal value of largest size. A coupling is the size of eQVzz/h, for the isotope's tabulated quadrupole moment Q (Stone, IAEA, INDC(NDS)-0833, 2021). A site's number counts its element's sites in the structure's order.", "The remaining notes are on the crystal's structure and ground state.", "The gap of a halide in r²SCAN is typically 25 to 35% too narrow, by our tests."], "caution": "Some of these results are doubtful; see the notes after them.", "structure": {"cell": {"a": 13.257, "c": 8.856}, "sites": [["Li", "18f", 0.0168, 0.2078, 0.0851], ["Li", "18f", 0.0209, 0.2148, 0.4183], ["Be", "18f", 0.0157, 0.2122, 0.7504], ["F", "18f", 0.0057, 0.3237, 0.7512], ["F", "18f", 0.0762, 0.2046, 0.8963], ["F", "18f", 0.0827, 0.21, 0.6067], ["F", "18f", 0.1055, 0.2158, 0.2521]], "relaxed_in": "r²SCAN", "starting_structure": "a measured one from the Crystallography Open Database"}, "values": {"sites": {"Li1": {"Vzz_1e21_V_per_m2": -0.031, "asymmetry": 0.69, "Vzz_axis": "at 44° to its shortest bond (to F)", "isotope": "7Li", "quadrupole_coupling_size_MHz": 0.03, "highest_NQR_line_MHz": 0.016}, "Li2": {"Vzz_1e21_V_per_m2": -0.049, "asymmetry": 0.85, "Vzz_axis": "at 56° to its shortest bond (to F)", "isotope": "7Li", "quadrupole_coupling_size_MHz": 0.048, "highest_NQR_line_MHz": 0.026}, "Be": {"Vzz_1e21_V_per_m2": 0.041, "asymmetry": 0.96, "isotope": "9Be", "quadrupole_coupling_size_MHz": 0.052, "highest_NQR_line_MHz": 0.03}, "F1": {"Vzz_1e21_V_per_m2": 6.17, "asymmetry": 0.51}, "F2": {"Vzz_1e21_V_per_m2": 5.92, "asymmetry": 0.49}, "F3": {"Vzz_1e21_V_per_m2": 5.99, "asymmetry": 0.51}, "F4": {"Vzz_1e21_V_per_m2": 5.7, "asymmetry": 0.57}}}, "ground_state": {"method": "r²SCAN", "program": "dft", "energy_above_hull_meV_per_atom": 0, "magnetic_order": "none"}, "notes_on_the_results": {"notes": ["Where the asymmetry is near 1, Vzz's sign and axis say little."]}, "run_times": {"this_property": ["r²SCAN single point with electric field gradients (42 atoms, 5×5×5 k-mesh): 11 s on 16 vCPUs (AMD EPYC)."]}}